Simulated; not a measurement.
{"defect": "a vacancy of O", "place": "6.3 Å from the electrode's outer plane at interface 1, in the monoclinic HfO₂", "stack": "monoclinic HfO₂(010) between W(110) electrodes", "series": ["A vacancy of O (3-fold in the interior), in a stack of monoclinic HfO₂(010) between W(110) electrodes, by its depth"], "model": "The clean cell has 243 atoms and an area of 107 Å², with sides of 10.6 and 10.2 Å. It repeats the electrode and the oxide with no vacuum, so it's a shorted capacitor with two interfaces, whose outer planes of metal are 21.1 Å apart. The electrode is 5 atomic planes of bcc W(110). It's strained by +1.9% and −1.6% in the plane, to fit the oxide, which has r²SCAN's lattice. The oxide has its exact formula, with no further oxygen for the electrode. From interface 1 to 2, its planes of 8 cations have 8, 16, 16, 16, 16, 16, 16 and 8 O atoms before, between and after them. The learned potential PET-MAD annealed its faces from 2200 K, with springs that kept the electrode whole and the layers from mixing. r²SCAN took the lowest of 3 such stacks, tried 14 local disturbances on it (none of the last round lowered it by over 0.06 eV), and relaxed its atoms and period. It is one model, and a real interface has many structures.", "method": "Plane-wave PAW DFT, with waves that fade out about a cutoff of 510 eV and end at 561, a shifted 2×2×1 k-mesh and 0.2 eV of Gaussian smearing, extrapolated to none. The meta-GGA r²SCAN and the screened hybrid HSE06 each relaxed all the atoms, and the meta-GGA LAK is a single point on r²SCAN's structures. Each functional's last run had a search for lower electronic states, and a free spin unless a note says otherwise. A hybrid gives the oxide the widest gap of these, and is the least suited to the metal. The learned potential PET-MAD relaxed 9 starts at this site. r²SCAN relaxed 1 of the resulting forms and the unrelaxed site, and then the lowest with its ions moved as for a higher and a lower charge. HSE06 began from r²SCAN's lowest, from any near rival of another charge, from the unrelaxed site, and with those moves if a level lay near the Fermi level. Before r²SCAN's lowest form was chosen, another learned potential relaxed 64 distortions of the best so far, which gave no new form to try. The lattice is the clean stack's. Every formation energy includes r²SCAN's step to a 4×4×1 mesh, which is +0.01 eV. The oxide's band edges are its bulk's in the same functional, lined up by the potential at its inner atoms. The cell is neutral, so any charge on the defect comes from the electrodes, whose Fermi level sets it. Every value is for this cell's 9.4 × 10¹³ defects per cm², with no correction to a lone defect. Inside the oxide that density favours smaller charges, lowers a positive defect's levels and raises a negative one's. No value has vibrations or temperature.", "known_errors": "Against 10 measured barriers for electrons, in stacks with stoichiometric interfaces, HSE06 was 1.34 eV off on average (42% of their size), mostly too low. That failed our check, as it did no better between like cases than predicting no change. Against 8 measured barriers for electrons, in stacks with oxidised interfaces, HSE06 was 0.80 eV off on average (25% of their size), mostly too low. That failed our check, as it did no better between like cases than predicting no change. A defect's shift of the barrier had the measured sign in 9 of 9 cases in HSE06, as a median over sites, though 7 of those medians were under 0.1 eV. No formation energy or size of a shift was checked. Where this model's barriers differ from a real gate's, a defect inside the oxide can take another charge there, and its energy differs by about its charge times that. In r²SCAN, doubling the cell's area (at one k-point) lowered the formation energies of charged defects inside the oxide by 0.07 to 0.21 eV in HfO₂ (four cases, averaging 3.5% of their mean size) and by 0.4 to 0.5 eV in SiO₂ (three, 23%). It moved two in amorphous Al₂O₃ by −0.1 and +0.7 eV, the second of which had rebuilt the small cell's glass, and two at an interface by up to 0.06 eV. A harder search, from other random starts, agreed within 0.02 eV in 22 of 23 sampled cases, and lowered one O vacancy in a glass by 1.4 eV (23%). Both used only PET-MAD. Further starts from another learned potential lowered 5 of 50 cases by over 0.1 eV, by a median of 0.4 eV (19%) and up to 4.8, and the method says whether this case had those. No search annealed, so a lower form can still be missed, above all in a glass.", "notes": ["In LAK charge 0 is only 0.02 eV higher.", "In r²SCAN charge 0 is only 0.05 eV higher.", "In LAK the spins of far atoms differ from the clean stack's, which adds noise to that energy."], "conventions": "A formation energy exchanges atoms with O₂ molecules. Edges and peaks count from the Fermi level, and the near atoms' places from the defect, with z rising through the oxide from interface 1 to 2. The barrier runs from the Fermi level to the oxide's conduction edge, and HSE06's is for its own relaxed stack. The bands' shift fades towards a far electrode because the two are shorted. A peak is one in the density of Kohn–Sham states on the oxide's atoms near the defect, between −5 and +2.8 eV, and isn't a charge transition level. An orbital of both spins that lay wholly on those atoms would count as two states. The defect's charge state counts from the clean site, and is inferred from the count of electrons, the spin and the electrode's gain of Bader electrons, where those agree. Other charge states are given if they were found within 0.7 eV in r²SCAN, or 0.35 in HSE06. The electrode's gain is a tenth to four fifths of the charge, since the oxide's polarisation offsets part of it, and its outer layer can take part. The energy of moving this site's O atom elsewhere is the vacancy's formation energy plus that of the O in its new place, in a separate cell with r²SCAN's structure, so the two don't interact. A negative scavenging energy means that the electrode's interior would take it. An O that is added at the interface often takes another's site and pushes that one along it or into the oxide, so its energy depends on this model's structure.", "the_site_in_the_clean_stack_in_r²SCAN": [{"atom": "O116", "bonds_angstrom": ["Hf 2.06", "Hf 2.06", "Hf 2.12"], "bader_charge": -1.34}], "formation_energy_eV": {"HSE06": 6.36, "LAK": 6.74, "r²SCAN": 6.77}, "inferred_charge_state": {"HSE06": "+1", "LAK": "+1", "r²SCAN": "+1"}, "other_charge_states_found_eV_higher": {"HSE06": {"+2": 0.2, "0": 0.14}, "LAK": {"+2": 0.25, "0": 0.02}, "r²SCAN": {"+2": 0.25, "0": 0.05}}, "scavenging_energies_eV": {"between the electrode's inner atoms": {"HSE06": 7.02, "LAK": 7.54, "r²SCAN": 7.06}}, "moving_its_O_to_the_nearer_interface_eV": {"HSE06": 1.57, "LAK": 1.87, "r²SCAN": 1.7}, "electron_barrier_of_the_clean_interface_eV": {"HSE06": 1.44, "LAK": 1.17, "r²SCAN": 1.04}, "agreement_of_the_functionals": {"formation_energy": "the same sign in all, with a spread of 0.41 eV, or 6% of its mean size"}, "relaxed_structure": {"HSE06": {"bonds_angstrom": {"Hf132": {"O140": 2.05, "O145": 2.11, "O122": 2.12, "O128": 2.12, "O148": 2.12, "O127": 2.16}, "Hf108": {"O92": 1.99, "O99": 2.09, "O105": 2.11, "O120": 2.12, "O125": 2.19, "O102": 2.2}, "Hf113": {"O129": 2.03, "O105": 2.05, "O101": 2.06, "O127": 2.11, "O123": 2.23, "O97": 2.25}}, "distances_across_the_vacancy_angstrom": {"Hf108–Hf113": {"now": 3.44, "clean": 3.3}, "Hf132–Hf113": {"now": 3.58, "clean": 3.42}, "Hf132–Hf108": {"now": 4.14, "clean": 3.94}}, "largest_move_of_a_host_atom_angstrom": {"within 5 Å": 0.26, "beyond": 0.47}, "near_atoms_angstrom": {"Hf113": [1.72, 1.06, -0.72], "Hf108": [-0.05, -1.86, -1.14], "Hf132": [-1.03, 1.11, 1.57], "O127": [0.41, 2.24, 0.42], "O105": [1.54, -0.65, -1.84], "O92": [-1.09, -0.57, -2.24], "O129": [2.51, -0.02, 0.81], "O128": [-2.63, -0.02, 0.75], "O140": [-0.94, -0.69, 2.53], "O125": [1.29, -2.62, 0.41], "O120": [-1.35, -2.62, 0.35], "O97": [0.38, 1.97, -2.29], "O122": [-2.21, 2.48, 0.46], "O145": [0.3, 1.95, 2.98], "Hf110": [-0.95, 3.3, -1.15], "O100": [-2.38, 1.95, -1.97], "Hf137": [2.57, -1.75, 1.93], "O123": [3.07, 2.44, 0.4], "O99": [1.06, -3.15, -2.36], "O102": [-1.54, -3.09, -2.18], "O101": [3.01, 1.88, -2.11], "O148": [-2.34, 1.9, 3.05]}}, "r²SCAN": {"bonds_angstrom": {"Hf132": {"O140": 2.04, "O145": 2.1, "O122": 2.12, "O148": 2.12, "O128": 2.12, "O127": 2.17}, "Hf108": {"O92": 1.99, "O99": 2.09, "O105": 2.11, "O120": 2.13, "O125": 2.19, "O102": 2.21}, "Hf113": {"O129": 2.03, "O105": 2.04, "O101": 2.06, "O127": 2.12, "O123": 2.24, "O97": 2.27}}, "distances_across_the_vacancy_angstrom": {"Hf108–Hf113": {"now": 3.43, "clean": 3.3}, "Hf132–Hf113": {"now": 3.59, "clean": 3.42}, "Hf132–Hf108": {"now": 4.17, "clean": 3.94}}, "largest_move_of_a_host_atom_angstrom": {"within 5 Å": 0.2, "beyond": 0.13}}}, "other_minima_without_the_electronic_search": {"HSE06": [{"eV_higher": 0.14}, {"eV_higher": 0.18}], "r²SCAN": [{"eV_higher": 0.05}, {"eV_higher": 0.25}]}, "electrons": {"HSE06": {"oxide_edges_nearest_the_defect_in_the_clean_stack_eV": {"valence": -4.14, "conduction": 1.54}, "those_edges_as_the_layer_of_defects_shifts_them_eV": {"valence": -4.26, "conduction": 1.42}, "peaks_that_it_adds_in_that_gap": [{"eV": -1.12, "state": "filled", "states_on_the_near_atoms": 0.9, "mostly_on": ["Hf108", "Hf113", "Hf132"]}, {"eV": 0.94, "state": "empty", "states_on_the_near_atoms": 0.8, "mostly_on": ["Hf108", "Hf113", "Hf132"]}], "bader_electrons_gained_by_the_electrode": 0.26, "bader_charges": {"Hf132": 2.62, "Hf108": 2.52, "Hf113": 2.51}, "their_changes_from_the_clean_stack": {"Hf132": -0.15, "Hf108": -0.25, "Hf113": -0.25}, "spin_on_the_near_atoms_muB": 0.88, "shift_of_the_oxide's_bands_eV_by_distance_from_that_interface": {"4 Å": -0.07, "8 Å": -0.15, "11 Å": -0.14, "14 Å": -0.09, "17 Å": -0.05}}, "LAK": {"oxide_edges_nearest_the_defect_in_the_clean_stack_eV": {"valence": -3.53, "conduction": 1.28}, "those_edges_as_the_layer_of_defects_shifts_them_eV": {"valence": -3.7, "conduction": 1.11}, "peaks_that_it_adds_in_that_gap": [{"eV": -1.1, "state": "filled", "states_on_the_near_atoms": 0.8, "mostly_on": ["Hf108", "Hf113", "Hf132"]}, {"eV": 0.53, "state": "empty", "states_on_the_near_atoms": 0.8, "mostly_on": ["Hf108", "Hf113", "Hf132"]}], "bader_electrons_gained_by_the_electrode": 0.27, "bader_charges": {"Hf132": 2.62, "Hf108": 2.52, "Hf113": 2.5}, "their_changes_from_the_clean_stack": {"Hf132": -0.16, "Hf108": -0.25, "Hf113": -0.27}, "spin_on_the_near_atoms_muB": 0.87, "shift_of_the_oxide's_bands_eV_by_distance_from_that_interface": {"4 Å": -0.11, "8 Å": -0.19, "12 Å": -0.15, "15 Å": -0.1, "17 Å": -0.05}}, "r²SCAN": {"oxide_edges_nearest_the_defect_in_the_clean_stack_eV": {"valence": -3.44, "conduction": 1.14}, "those_edges_as_the_layer_of_defects_shifts_them_eV": {"valence": -3.62, "conduction": 0.97}, "peaks_that_it_adds_in_that_gap": [{"eV": -0.96, "state": "filled", "states_on_the_near_atoms": 0.8, "mostly_on": ["Hf108", "Hf113", "Hf132"]}, {"eV": 0.53, "state": "empty", "states_on_the_near_atoms": 0.8, "mostly_on": ["Hf108", "Hf113", "Hf132"]}], "bader_electrons_gained_by_the_electrode": 0.24, "bader_charges": {"Hf132": 2.58, "Hf108": 2.48, "Hf113": 2.46}, "their_changes_from_the_clean_stack": {"Hf132": -0.15, "Hf108": -0.25, "Hf113": -0.26}, "spin_on_the_near_atoms_muB": 0.86, "shift_of_the_oxide's_bands_eV_by_distance_from_that_interface": {"4 Å": -0.11, "8 Å": -0.19, "12 Å": -0.15, "15 Å": -0.1, "17 Å": -0.05}}}, "run_times": ["search of the defect's forms with the learned potential PET-MAD, 3 runs (242 to 244 atoms): 109 to 1,014 s each on 16 vCPUs (AMD EPYC, Intel Xeon).", "relaxation with r²SCAN, 14 runs (243 to 244 atoms): 144 to 548 s each on 16 vCPUs (AMD EPYC, Intel Xeon).", "single point with r²SCAN, 9 runs (242 to 244 atoms): 370 to 1,786 s each on 32 vCPUs (AMD EPYC, Intel Xeon).", "relaxation with r²SCAN, 4 runs (242 atoms): 639 to 1,051 s each on 32 vCPUs (AMD EPYC).", "relaxations with a learned potential, and not DFT, 3 runs (242 to 244 atoms): 8 to 11 s each on one shared H100.", "single point with r²SCAN (242 atoms): 100 s on one H200.", "single point with HSE06, 4 runs (243 to 244 atoms): 283 to 531 s each on one H200.", "relaxation with HSE06 (243 atoms): 44 s on one H200.", "relaxation with HSE06, 7 runs (242 to 243 atoms): 35 to 214 s each on one H100.", "single point with HSE06, 3 runs (242 atoms): 255 to 339 s each on one H100.", "single point with LAK, 6 runs (242 to 244 atoms): 2,671 to 8,892 s each on 32 vCPUs (AMD EPYC, Intel Xeon).", "survey of an interstitial's places with the learned potential PET-MAD, 2 runs (244 atoms): 114 to 199 s each on 16 vCPUs (AMD EPYC, Intel Xeon).", "single point with PBEsol, 3 runs (243 to 244 atoms): 478 to 894 s each on 32 vCPUs (AMD EPYC, Intel Xeon)."]}